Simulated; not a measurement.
{"formula": "Li7USe6", "space_group": "R3", "property": "band gap", "method": {"name": "HSE06, without phonons or spin–orbit coupling", "program": "dft", "known_error": "We have no test on such magnets, and in our tests on four magnetic dioxides of actinides HSE06 missed the measured gap by 0.3 eV on average."}, "notes": ["Whether the gap is direct is judged in the zone of the magnetic cell, which is twice as large as the crystal's primitive cell and folds its bands.", "Spin–orbit coupling, which is left out, splits a partly filled f shell, and may change this gap markedly.", "The remaining notes are on the crystal's structure and ground state.", "A partly filled 5f shell has several states in r²SCAN, and a calculation can end in one that is up to 0.1 eV per atom above the lowest, with another gap and another ranking of the magnetic orders.", "The ground state's moments on uranium are the spins alone, without the orbital moments that spin–orbit coupling brings. The real moments on uranium, and their order, may be quite different, or they may vanish.", "r²SCAN puts the filled 5f levels of uranium too high and the empty ones too low, so the real gap may be much wider than r²SCAN's.", "r²SCAN can choose the wrong magnetic order, or give one to a crystal that really has none."], "caution": "The crystal's structure or ground state is in some doubt; see the notes after the results.", "values": {"band_gap_eV": 2.32, "gap_type": "indirect, but nearly direct", "least_direct_gap_eV": 2.35, "band_gap_with_spin_orbit_eV": null}, "structure": {"cell": {"a": 7.283, "c": 19.572}, "sites": [["Li", "3a", 0, 0, 0], ["Li", "9b", 0.004, 0.7051, 0.5532], ["Li", "9b", 0.0072, 0.3638, 0.4567], ["U", "3a", 0, 0, 0.3383], ["Se", "9b", 0.0288, 0.6746, 0.0861], ["Se", "9b", 0.0357, 0.3415, 0.9238]], "relaxed_in": "r²SCAN", "starting_structure": "a calculated one from the Alexandria database"}, "ground_state": {"method": "r²SCAN", "program": "dft", "energy_above_hull_meV_per_atom": 21, "band_gap_eV": 1.46, "band_gap_with_spin_orbit_eV": 1.23, "magnetic_order": "antiferromagnetic"}, "notes_on_the_results": {"notes": ["HSE06 with spin–orbit coupling isn't set up here for magnets. The change that the coupling makes in r²SCAN would leave a gap of 2.09 eV, but what it does to this partly filled shell there needn't hold in HSE06.", "The remaining notes are on the crystal's structure and ground state.", "The ground state's band edges weren't searched for again with spin–orbit coupling, so its gap with that may be too wide."]}, "run_times": {"this_property": ["HSE06 single point with band energies (28 atoms, 16 k-points, bands at 3 k-points, spin-polarised): 13 min on 16 vCPUs (Intel Xeon).", "HSE06 single point with band energies (28 atoms, 16 k-points, bands at 3 k-points, spin-polarised): 3.9 min on 32 vCPUs (Intel Xeon).", "PBEsol+U single point, 2 runs (28 atoms, 4 k-points, spin-polarised): 14 to 49 s each on 4 vCPUs (Intel Xeon).", "PBEsol+U search for the lowest filling of the orbitals (28 atoms, 4 k-points, spin-polarised, light settings): 2.0 min on 4 vCPUs (Intel Xeon).", "Together these used 5.9 vCPU-hours."]}}